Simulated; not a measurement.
{"formula": "Y3Pt2", "space_group": "P4/mbm", "property": "electric field gradients and quadrupole couplings", "method": {"name": "r²SCAN", "program": "dft", "known_error": "These runs use's own PAW data, which differ from the ground state's."}, "notes": ["The gradients are for atoms at rest. Vzz is the tensor's principal value of largest size. A site's number counts its element's sites in the structure's order.", "Spin–orbit coupling is left out, which can move the gradients at and beside Pt. In our tests it moved some heavy elements' by next to nothing, and Bi's in Bi₂Se₃ by over half.", "We haven't compared a gradient at Pt with measurement, so the known error doesn't cover it."], "caution": "Some of these results are doubtful; see the notes after them.", "values": {"sites": {"Y1": {"Vzz_1e21_V_per_m2": 6.03, "asymmetry": 0.0}, "Y2": {"Vzz_1e21_V_per_m2": 6.35, "asymmetry": 0.74}, "Pt": {"Vzz_1e21_V_per_m2": -14.8, "asymmetry": 0.55, "Vzz_axis": "at right angles to c (towards a neighbouring Pt)"}}}, "structure": {"cell": {"a": 7.678, "c": 4.029}, "sites": [["Y", "2a", 0, 0, 0], ["Y", "4h", 0.1602, 0.6602, 0.5], ["Pt", "4g", 0.3609, 0.8609, 0]], "relaxed_in": "r²SCAN", "starting_structure": "a calculated one from the Open Quantum Materials Database"}, "ground_state": {"method": "r²SCAN", "program": "dft", "energy_above_hull_meV_per_atom": 31, "magnetic_order": "none"}, "notes_on_the_results": {"notes": ["By Löwdin's projections in the DFT code, Pt's d orbitals hold 9.05 electrons, and dxy + dx²−y² − (dxz + dyz)/2 − dz² is −0.01, with z along the axis of Vzz. These counts move charge from anions to cations, so they compare only between sites with like neighbours, and to about 0.03 electron. A positive imbalance makes Vzz more positive, but uneven p orbitals, which aren't counted, often outweigh it.", "The gradient at Pt is what is left of large parts that cancel.", "At Y1 and Y2, a coarser mesh of k-points may change the gradient by up to a quarter, or by 0.04 × 10²¹ V/m² where it is small.", "The remaining notes are on the crystal's structure and ground state.", "Another structure of this formula, one built by analogy with a form of Y₃Pd₂, in space group R-3, lies 21 meV per atom below the crystal."]}, "run_times": {"this_property": ["r²SCAN single point with electric field gradients (10 atoms, 1,664 k-points): 64 s on 4 vCPUs (Intel Xeon).", "r²SCAN single point with electric field gradients on a coarser k-mesh as a check (10 atoms, 784 k-points): 43 s on 4 vCPUs (Intel Xeon).", "r²SCAN single point (10 atoms, 384 k-points): 63 s on 4 vCPUs (Intel Xeon).", "Together these used 11 vCPU-minutes."]}}